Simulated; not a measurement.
{"formula": "PbInS2Cl", "space_group": "P2_1/m", "property": "Bader charges", "method": {"name": "r²SCAN+rVV10, with Bader's analysis of the density", "program": "our DFT code", "known_error": "In our tests on over 100 crystals, our DFT code's and VASP's mean charges of an element differed by 0.01 e in the median, and by about 0.3 e at most, in perchlorates, where our DFT code's match a calculation with all the electrons."}, "notes": ["A Bader charge is not an oxidation state: in a salt it's usually smaller, and in an alloy it also counts how the atoms share the space.", "Our own script averages the atoms' charges, and gives any maximum of the density on a bond between two like atoms of a non-metal or metalloid to those atoms.", "The values leave out spin–orbit coupling."], "caution": "The crystal's structure or ground state is in some doubt; see the notes after the results.", "values": {"mean_charges_e": {"Pb": 1.09, "In": 1.45, "S": -0.94, "Cl": -0.66}, "mean_basin_volumes_Å3": {"Pb": 27.8, "In": 16.9, "S": 28.0, "Cl": 33.1}}, "structure": {"cell": {"a": 6.105, "b": 5.533, "c": 8, "beta": 83.14}, "sites": [["Pb", "2e", 0.2611, 0.25, 0.0897], ["In", "2e", 0.0853, 0.25, 0.6429], ["S", "2e", 0.885, 0.25, 0.9281], ["S", "2e", 0.9447, 0.25, 0.3694], ["Cl", "2e", 0.4703, 0.25, 0.6902]], "relaxed_in": "r²SCAN+rVV10", "starting_structure": "a calculated one from the Alexandria database"}, "ground_state": {"method": "r²SCAN+rVV10", "program": "our DFT code", "energy_above_hull_meV_per_atom": 99, "magnetic_order": "none"}, "notes_on_the_results": {"notes": ["The remaining notes are on the crystal's structure and ground state.", "The crystal's relaxation moved far from the starting structure.", "Spin–orbit coupling narrows the gap in r²SCAN+rVV10 little, if at all. In our tests on such compounds of Pb, Bi or Po, that gap was typically 20 to 30% narrower than HSE06's, which may itself be too wide."]}, "run_times": {"this_property": ["Our DFT code, r²SCAN+rVV10 single point with Bader charges (10 atoms, 150 k-points): 12 s on 16 vCPUs (Intel Xeon)."]}}